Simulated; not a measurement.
{"formula": "Mg4Zn3", "space_group": "I4/mmm", "property": "electric field gradients and quadrupole couplings", "method": {"name": "r²SCAN", "program": "dft", "known_error": "In our tests on 74 crystals, 83 quadrupole couplings of various elements lay typically 10% from the measured ones, and within 25% four times in five, though small ones can be far off."}, "caution": "Some of these results are doubtful; see the notes after them.", "values": {"sites": null}, "structure": {"cell": {"a": 3.108, "c": 26.715}, "sites": [["Mg", "4e", 0, 0, 0.1544], ["Mg", "4e", 0, 0, 0.4335], ["Zn", "2a", 0, 0, 0], ["Zn", "4e", 0, 0, 0.2771]], "relaxed_in": "r²SCAN", "starting_structure": "a calculated one from the Alexandria database"}, "ground_state": {"method": "r²SCAN", "program": "dft", "energy_above_hull_meV_per_atom": 82, "magnetic_order": "none"}, "notes_on_the_results": {"notes": ["The gradients are for atoms at rest. Vzz is the tensor's principal value of largest size, in 10²¹ V/m², and η its asymmetry. C_Q is the size of eQVzz/h, for ⁶⁷Zn, which has spin 5/2 and Q = +122 mb (Stone, IAEA, INDC(NDS)-0833, 2021). A site's number counts its element's sites in the structure's order. None is given as a value, since a gradient at Zn didn't settle.", "The gradient at Zn1 didn't settle, since its Vzz of about +0.29 changes by 0.26 on a coarser mesh of k-points.", "At Zn2, Vzz = −0.37 along c and η = 0, so ⁶⁷Zn has C_Q = 1.09 MHz and its highest NQR line at 0.328 MHz.", "Vzz at other sites: Mg1 +0.06, Mg2 +0.25.", "At another element's site that isn't called unsure, a coarser mesh of k-points may change the gradient by up to a quarter, or by 0.04 × 10²¹ V/m² where it is small.", "The remaining notes are on the crystal's structure and ground state.", "Another structure of this formula, one from Alexandria in space group P6/mmm, lies 49 meV per atom below the crystal."]}, "run_times": {"this_property": ["r²SCAN single point with electric field gradients (7 atoms, 3,136 k-points): 24 s on 16 vCPUs (Intel Xeon).", "r²SCAN single point with electric field gradients (7 atoms, 1,600 k-points): 41 s on 4 vCPUs (Intel Xeon).", "Together these used 9.1 vCPU-minutes."]}}